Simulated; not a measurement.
{"formula": "Cu2ZnGeSe2S2", "space_group": "Fmm2", "property": "lattice thermal conductivity", "of": {"temperature_K": 300}, "method": {"name": "the phonons' Boltzmann equation with three-phonon, four-phonon and isotope scattering, and wave-like tunnelling between branches, on forces from r²SCAN", "program": "The DFT code, phono3py 4.13 and FourPhonon 1.3, with our own scripts for the force constants", "known_error": "In our test of r²SCAN near 300 K on 44 crystals that are bonded in three dimensions, it lay typically 13% above single crystals' measured values and 50% above polycrystals', and one in ten was off by a factor of 2."}, "notes": ["Se and S are ordered here on sites with like surroundings, over which a real sample may mix them at random. The conductivity is the ordered model's. Scattering by disorder is left out, so the disordered alloy's may be several times lower, above all where it mixes unlike masses.", "The conductivity is a mean over directions, for the perfect lattice as it is at 0 K, whether or not that survives to this temperature.", "The force constants were fitted to the forces in 178 randomly displaced supercells, with Born charges found by perturbation theory with r²SCAN.", "The strongest bonds set the cubic forces' share, which says little of a loosely held atom.", "The carriers' medians are weighted by the heat that each mode carries, and that of the free path needn't be the product of the other two. These medians follow whichever modes still carry the heat, so more scattering can raise them.", "Branches are counted from the lowest at each wavevector.", "The phonons' mesh has 1,260 wavevectors, and a listed mode's share of the heat is that of all its equivalent wavevectors together. The modes nearest Γ also stand for the longer waves that the mesh misses, so their shares, and those of the lowest frequencies, depend on the mesh.", "Tunnelling between branches is in the conductivity, and is left out of the shares of the heat and of the medians.", "The grains' walls are taken to scatter every phonon. The values by axis within one grain have the bulk crystal's tunnelling.", "Wavevectors q are in the reciprocal axes of the conventional cell.", "The remaining notes are on the crystal's structure and ground state.", "r²SCAN puts Cu's and Ag's filled d levels too high, so such a compound's gap is typically 0.6 to 1.1 eV too narrow, and can close."], "structure": {"cell": {"a": 7.619, "b": 7.723, "c": 10.919}, "sites": [["Cu", "8b", 0.25, 0.25, 0], ["Zn", "4a", 0, 0, 0.2289], ["Ge", "4a", 0, 0, 0.7338], ["Se", "8c", 0, 0.2466, 0.8647], ["S", "8d", 0.2404, 0, 0.6087]], "relaxed_in": "r²SCAN", "starting_structure": "a calculated one from the Materials Project"}, "values": {"conductivity_W_per_m_K": 6.5, "conductivity_by_axis_W_per_m_K": {"a": 6.3, "b": 7.2, "c": 6.0}, "isotopically_pure_conductivity_W_per_m_K": 6.6, "conductivity_in_100_nm_grains_W_per_m_K": 2.9, "conductivity_by_axis_within_one_100_nm_grain_W_per_m_K": {"a": 3.1, "b": 3.2, "c": 2.3}, "frequency_below_which_heat_is_carried_in_100_nm_grains_cm-1": {"50%": 51, "90%": 108}, "percent_of_heat_by_the_lowest_three_branches_in_100_nm_grains": 75, "lattice_thermal_diffusivity_mm2_per_s": 3.4, "isochoric_heat_capacity_MJ_per_m3_K": 1.91, "heat_carriers": {"median_free_path_nm": 150, "median_speed_km_per_s": 2.5, "median_lifetime_ps": 50, "percent_of_heat_capacity_that_carries_half_the_heat": 0.3}, "frequency_below_which_heat_is_carried_cm-1": {"50%": 35, "90%": 79}, "percent_of_heat_by_frequency_cm-1": {"0 to 20": 17, "20 to 40": 43, "40 to 60": 22, "60 to 80": 8, "80 to 100": 5, "100 to 120": 2, "over 120": 3}, "percent_of_heat_by_branch": {"1": 33, "2": 30, "3": 26, "4": 1, "5": 1, "6": 3, "7 to 24": 7}, "modes_that_carry_the_most_heat": [{"branch": 3, "at": "q = (0, 1/7, 0)", "equivalent_wavevectors": 2, "frequency_cm-1": 31, "speed_km_per_s": 5.0, "lifetime_ps": 110, "percent_of_heat": 3.6}, {"branch": 3, "at": "q = (0, 0, 1/5)", "equivalent_wavevectors": 2, "frequency_cm-1": 28, "speed_km_per_s": 4.5, "lifetime_ps": 140, "percent_of_heat": 3.5}, {"branch": 3, "at": "q = (1/9, 1/7, 0)", "equivalent_wavevectors": 4, "frequency_cm-1": 36, "speed_km_per_s": 4.5, "lifetime_ps": 78, "percent_of_heat": 3.2}, {"branch": 1, "at": "q = (1/9, 0, 0)", "equivalent_wavevectors": 2, "frequency_cm-1": 9, "speed_km_per_s": 1.9, "lifetime_ps": 880, "percent_of_heat": 3.1}, {"branch": 1, "at": "q = (1/9, 1/7, 1/5)", "equivalent_wavevectors": 8, "frequency_cm-1": 20, "speed_km_per_s": 2.1, "lifetime_ps": 180, "percent_of_heat": 3.0}, {"branch": 2, "at": "q = (1/9, 0, 1/5)", "equivalent_wavevectors": 4, "frequency_cm-1": 20, "speed_km_per_s": 2.5, "lifetime_ps": 220, "percent_of_heat": 2.9}, {"branch": 2, "at": "q = (0, 0, 1/5)", "equivalent_wavevectors": 2, "frequency_cm-1": 18, "speed_km_per_s": 2.8, "lifetime_ps": 280, "percent_of_heat": 2.8}, {"branch": 3, "at": "q = (1/9, 0, 0)", "equivalent_wavevectors": 2, "frequency_cm-1": 24, "speed_km_per_s": 4.8, "lifetime_ps": 130, "percent_of_heat": 2.7}], "heat_capacity_weighted_anharmonic_linewidth_percent_of_frequency": 2.3, "cubic_forces_at_classical_thermal_displacements_percent_of_harmonic": 21, "four_phonon_percent_of_heat_carrying_phonons_scattering": 14, "tunnelling_percent_of_conductivity": 2}, "ground_state": {"method": "r²SCAN", "program": "dft", "energy_above_hull_meV_per_atom": 16, "magnetic_order": "none"}, "notes_on_the_results": {"notes": ["The conductivity would be 17% higher without four-phonon scattering, and unchanged in the relaxation-time approximation.", "Our own correction for the longest sound waves, which phono3py's mesh samples poorly, gives 18% of the conductivity.", "Tunnelling isn't calculated again for the mean values without four-phonon scattering, with one isotope of each element and in grains, but is held at 0.12 W/(m K).", "By the fitted force constants, the lowest optical mode at Γ is 70 cm⁻¹, moving the atoms mostly along a, with 33% of its kinetic energy on Zn, 29% on Cu, 13% on Ge, 12% on Se and 12% on S; and the lowest mode of the waves that double the cell, at the zone-boundary point q = (1, 0, 0), is 49 cm⁻¹, moving the atoms mostly along a, with 56% of its kinetic energy on Cu and 44% on Se.", "A separate calculation of its harmonic spectrum, by frozen waves, found no imaginary mode at its own wavevectors.", "The remaining notes are on the crystal's structure and ground state.", "Another structure of this formula, one from the Materials Project in space group Pmn2_1, lies 9 meV per atom below the crystal."]}, "run_times": {"this_property": ["Drawing of randomly displaced supercells: 2 s on 4 vCPUs (AMD EPYC).", "r²SCAN single point, 182 runs: from 12 s (24 atoms, 32 k-points) to 89 s (40 atoms, 72 k-points) on 16 vCPUs, summing to 87 min.", "r²SCAN DFPT permittivity and Born charges with their ground state (8 atoms, 245 k-points, further k-points of its own for the field's response): 72 s on 16 vCPUs (AMD EPYC).", "phono3py and FourPhonon, phonon Boltzmann transport with three-phonon scattering and randomly sampled four-phonon processes, after a fit of force constants to given forces (8 atoms, 1,260 three-phonon q-points): 3.4 min on 16 vCPUs (AMD EPYC).", "Together these used 24 vCPU-hours."]}}